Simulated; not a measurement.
{"formula": "Rb3PuSb2Te6", "space_group": "C2/m", "property": "relaxed structure and formation energy", "method": {"name": "r²SCAN+rVV10", "program": "dft", "known_error": "On compounds of Pa to Cm in our tests, with or without rVV10, it missed over 50 measured formation enthalpies by 0.07 to 0.08 eV per atom and 147 volumes by 2.2% on average."}, "notes": ["A learned potential took the relaxation's first steps, and DFT finished it. No distortion of lower symmetry was looked for, except any that an order of spins or orbitals brings, so the crystal may be unstable against one.", "The values with spin–orbit coupling rest on a further run, with no atom moved and the spins started along c. All the others leave it out. With Pa to Cm we haven't tested the coupling's effect on the formation energy against measurement, and it can differ much between functionals and between programs.", "The hull is built from a list of measured and predicted phases of these elements, in the same method. Most of those were relaxed by a learned potential and then loosely by DFT, which in a few left the potential's cell as it was.", "In our tests the cohesive energies of Th to Cm missed by up to 1 eV per atom.", "The density takes Pu's mass number as 244.", "A label such as Rb1 counts that element's sites, in the structure's order.", "The formation energy is relative to bcc Rb, distorted δ-Pu (not its usual form, antiferromagnetic in r²SCAN+rVV10, unlike the real metal), rhombohedral Sb and trigonal Te.", "Our list of phases has no other structure of this formula, so none was compared.", "A partly filled 5f shell has several states in r²SCAN, and a calculation can end in one that is up to 0.1 eV per atom above the lowest, with another gap and another ranking of the magnetic orders.", "The moments on plutonium are the spins alone, without the orbital moment, which opposes the spin and is usually as large or larger. The real moments on plutonium, and their order, may be quite different, or they may vanish. With five 5f electrons plutonium's real moment is about 1 μB at most, and with six it is zero, so a larger spin here doesn't mean a larger real moment.", "Plutonium has no stable isotope, so this crystal is radioactive.", "Its gap is called direct or indirect in the zone of the magnetic cell, which is twice as large as the crystal's primitive cell and folds its bands.", "With moments on an open 5f shell, the gap in r²SCAN+rVV10 was typically one to two thirds of HSE06's in our tests, both without spin–orbit coupling, which may narrow them.", "r²SCAN+rVV10 can choose the wrong magnetic order, or give one to a crystal that really has none."], "caution": "Some of these results are doubtful; see the notes after them.", "values": {"formation_energy_eV_per_atom": -0.885, "energy_above_hull_meV_per_atom": 3, "cohesive_energy_eV_per_atom": 3.12, "band_gap_eV": 0.92, "gap_is_direct": false, "least_direct_gap_eV": 0.95, "density_g_per_cm3": 5.56, "volume_Å3_per_atom": 37.54, "magnetic_order": "antiferromagnetic", "kind_of_order_is_decided_in_this_method": false, "net_moment_μB_per_formula_unit": 0.0, "formation_energy_with_spin_orbit_eV_per_atom": -0.87, "band_gap_with_spin_orbit_eV": 0.82, "dimensions_of_bonding": 3, "is_polar": false, "nearest_neighbours_Å": {"Sb–Te": 3.09, "Pu–Te": 3.15, "Rb–Te": 3.6}, "neighbours": {"Rb1": "6 Te (2 at 3.60 and 4 at 3.65 Å) [RbTe₆ octahedron, angles 77 to 103°]", "Rb2": "6 Te (2 at 3.61, 2 at 3.64 and 2 at 3.66 Å) [RbTe₆ octahedron, angles 76 to 103°]", "Pu": "6 Te (4 at 3.15 and 2 at 3.17 Å) [PuTe₆ octahedron, angles 86 to 94°]", "Sb": "6 Te (2 at 3.09 and 4 at 3.10 Å) [SbTe₆ octahedron, angles 86 to 93°]", "Te1": "2 Sb at 3.10 Å, 1 Pu at 3.17 Å and 3 Rb (1 at 3.60 and 2 at 3.64 Å)", "Te2": "2 Sb at 3.09 and 3.10 Å, 1 Pu at 3.15 Å and 3 Rb (1 at 3.61, 1 at 3.65 and 1 at 3.66 Å)"}, "lowest_mixture_of_other_formulas": [{"formula": "RbSbTe2", "space_group": "R-3m", "share_of_atoms": 0.667, "formation_energy_eV_per_atom": -0.606, "structure_is_by_analogy": true}, {"formula": "RbPuTe2", "space_group": "R-3m", "share_of_atoms": 0.333, "formation_energy_eV_per_atom": -1.453, "structure_is_by_analogy": true}], "energy_above_that_mixture_meV_per_atom": 3}, "structure": {"cell": {"a": 7.857, "b": 13.613, "c": 8.827, "beta": 107.39}, "sites": [["Rb", "2a", 0, 0, 0], ["Rb", "4g", 0, 0.3344, 0], ["Pu", "2d", 0, 0.5, 0.5], ["Sb", "4h", 0, 0.1672, 0.5], ["Te", "4i", 0.2273, 0, 0.7017], ["Te", "8j", 0.2368, 0.3305, 0.7003]], "relaxed_in": "r²SCAN+rVV10", "before_relaxation": {"source": "a calculated one from the Alexandria database", "space_group": "C2/m", "cell": {"a": 7.966, "b": 13.805, "c": 8.91, "beta": 107.36}, "sites": [["Rb", "2a", 0, 0, 0], ["Rb", "4g", 0, 0.3334, 0], ["Pu", "2d", 0, 0.5, 0.5], ["Sb", "4h", 0, 0.1665, 0.5], ["Te", "4i", 0.2279, 0, 0.6969], ["Te", "8j", 0.2343, 0.331, 0.6966]]}}, "notes_on_the_results": {"notes": ["Through its 6 Te, Pu shares edges with 6 Sb. Through its 6 Te, Sb shares edges with 3 Pu and 3 Sb. That count leaves out Rb.", "The magnetic order is undecided, since the lowest states are too close to rank with confidence.", "The gap depends on the order: in r²SCAN+rVV10 and on the same k-points, another state, with a net moment of 5.0 μB per formula unit, has a gap that is 0.06 eV narrower."]}, "run_times": {"relaxation_and_ground_state": ["The learned potential PET-OMat, first guess at the structure, which DFT may not use (12 atoms): 7 s on 4 vCPUs (Intel Xeon).", "r²SCAN+rVV10 single point (12 atoms, 3×3×3 k-mesh, spin-polarised): 7.6 min on 4 vCPUs (Intel Xeon).", "r²SCAN+rVV10 single point, 12 runs (spin-polarised): from 92 s (12 atoms, 45 k-points, light settings) to 20 min (48 atoms, 12 k-points, light settings) on 16 vCPUs (Intel Xeon), summing to 64 min.", "r²SCAN+rVV10 single point (48 atoms, 24 k-points, spin-polarised): 61 min on 32 vCPUs (Intel Xeon).", "r²SCAN+rVV10 relaxation, 5 runs (spin-polarised): from 4.9 min (12 atoms, 45 k-points, 7 steps) to 69 min (48 atoms, 12 k-points, 7 steps) on 16 vCPUs (Intel Xeon), summing to 1.9 h.", "r²SCAN+rVV10 relaxation, 3 runs (48 atoms, spin-polarised): from 53 min (48 k-points, 2 steps) to 2.1 h (24 k-points, 4 steps) on 32 vCPUs (Intel Xeon), summing to 4.3 h.", "r²SCAN+rVV10 single point with band energies, 3 runs (24 atoms, spin-polarised): from 4.2 min (12 k-points, bands at 13 k-points) to 20 min (96 k-points, bands at 43 k-points) on 16 vCPUs (Intel Xeon), summing to 38 min.", "r²SCAN+rVV10+SOC single point with band energies (24 atoms, 12 k-points, bands at 13 k-points): 33 min on 16 vCPUs (Intel Xeon).", "Together these used 238 vCPU-hours."]}}